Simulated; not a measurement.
{"formula": "Ti2AgGa", "space_group": "P4/mmm", "property": "orbital make-up of the electronic states", "method": {"name": "r²SCAN, with Löwdin's projections of the states", "program": "our DFT code", "known_error": "In our tests on 61 crystals, our DFT code and VASP agreed within 0.05 eV on a centre and 1 point on a share nine times in ten, but another choice of orbitals often changes a share by 10 to 60% of itself, and typically moves a centre by 0.1 eV, or by 0.3 for an early metal's d and 0.7 for a metal's p."}, "notes": ["Our DFT code projects the states on free atoms' orbitals, made orthogonal by Löwdin's method, and our own script averages over energy, so counts and shares are approximate.", "A shell's centre is the mean energy of the middle 80% of its filled states, over all its element's atoms, and its marks are the means around their 10% and 90% points. Its count includes its share of the bonds, so a formally empty shell has one too.", "Energies are from the Fermi level, and states are counted down to −12 eV, or −17 for Ti 3d, Ga 4s and Ga 4p. A shell may have gaps between its marks, so its centre is a mean and needn't be a level. Weight in a distant band can pull a mark far out, and the centre too.", "Densities of states are of both spins, and are converged to about 5%, except beside narrow peaks and in dips. Those at the Fermi level are averaged over about 0.1 eV, so beside a steep edge they take in its tail.", "The rest of the states lies in shells that aren't named, such as most elements' outer s, or in no orbital, as between the atoms. Most metals' empty p shells aren't projected on, so their neighbours' counts and shares take in part of that weight.", "The remaining notes are on the crystal's structure and ground state.", "r²SCAN can give a metal moments that are too large, or that the real one lacks, and can choose the wrong order."], "caution": "The crystal's structure or ground state is in some doubt; see the notes after the results.", "values": {"filled_shells": {"Ti 3d": {"electrons_per_atom": 2.9, "centre_eV": -1.59, "lower_mark_eV": -4.7, "upper_mark_eV": -0.3}, "Ag 4d": {"electrons_per_atom": 9.7, "centre_eV": -5.3, "lower_mark_eV": -6.1, "upper_mark_eV": -4.1}, "Ga 4s": {"electrons_per_atom": 1.1, "centre_eV": -7.03, "lower_mark_eV": -9.7, "upper_mark_eV": -3.3}, "Ga 4p": {"electrons_per_atom": 2.5, "centre_eV": -3.34, "lower_mark_eV": -7.5, "upper_mark_eV": -1.3}}, "states_at_the_fermi_level_per_eV_per_atom": 0.66, "mean_states_per_eV_per_atom_in_ranges_from_the_fermi_level": {"−1.5 to 0 eV": 0.71, "−0.3 to 0 eV": 0.54, "0 to 0.3 eV": 0.76, "0 to 1.5 eV": 0.89}, "shares_at_the_fermi_level_percent": {"Ti 3d": 80, "Ga 4p": 5, "Ag 4d": 3, "Ga 4s": 1, "the rest": 11}, "states_at_the_fermi_level_per_eV_per_atom_of_its_element": {"Ti 3d": 1.06, "Ag 4d": 0.086, "Ga 4s": 0.021, "Ga 4p": 0.14}}, "structure": {"cell": {"a": 2.857, "c": 7.981}, "sites": [["Ti", "2g", 0, 0, 0.2617], ["Ag", "1c", 0.5, 0.5, 0], ["Ga", "1d", 0.5, 0.5, 0.5]], "relaxed_in": "r²SCAN", "starting_structure": "a calculated one from the Alexandria database"}, "ground_state": {"method": "r²SCAN", "program": "our DFT code", "energy_above_hull_meV_per_atom": 103, "magnetic_order": "antiferromagnetic"}, "notes_on_the_results": {"notes": ["Within 1.5 eV of the Fermi level the density of states, per eV and atom and averaged over about 0.1 eV, is highest (1.38) at the upper end of that range. Within 1.5 eV of the Fermi level it is lowest (0.47) at −0.25 eV.", "The remaining notes are on the crystal's structure and ground state.", "In its magnetic order, a distortion strains the crystal by up to 0.4% and shifts atoms by up to 0.02 Å, which is averaged out in the structure that is given."]}, "run_times": {"this_property": ["Our DFT code, r²SCAN single point with density of states (16 atoms, 180 k-points, 1,242-point k-mesh for the density of states, spin-polarised): 44 s on 16 vCPUs (AMD EPYC)."]}}